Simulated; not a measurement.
{"formula": "Y6IrSb2", "space_group": "P-62m", "property": "relaxed structure and formation energy", "method": {"name": "r²SCAN+rVV10", "program": "dft", "known_error": "On compounds with a large volume per atom in our tests, it missed measured formation enthalpies by 0.06 eV per atom and volumes by 1.7% on average. Its competing phases and elements may have used any of our builds. Put on one zero, their energies agreed within 0.13 meV per atom in nine of ten, but about one magnetic run in fifty ended in another state."}, "notes": ["A learned potential took the relaxation's first steps, and DFT finished it. No distortion of lower symmetry was looked for, except any that an order of spins or orbitals brings, so the crystal may be unstable against one.", "The values with spin–orbit coupling rest on a further run, with no atom moved and the spins started along c. All the others leave it out.", "The hull is built from a list of measured and predicted phases of these elements, in the same method. Most of those were relaxed by a learned potential and then loosely by DFT, which in a few left the potential's cell as it was.", "In our tests the cohesive energies of 22 transition metals missed by 0.4 eV per atom on average, and a compound carries its elements' errors in proportion.", "The states at the Fermi level are averaged over about 0.1 eV.", "A label such as Y1 counts that element's sites, in the structure's order.", "The formation energy is relative to hcp Y (ferromagnetic in r²SCAN+rVV10, unlike the real metal; the moments lower that metal by about 40 meV per Y atom), fcc Ir and rhombohedral Sb.", "Our list of phases has no other structure of this formula, so none was compared.", "r²SCAN+rVV10 can give a metal moments that are too large, or that the real one lacks, and can choose the wrong order."], "values": {"formation_energy_eV_per_atom": -0.918, "energy_above_hull_meV_per_atom": 19, "cohesive_energy_eV_per_atom": 5.28, "band_gap_eV": 0.0, "states_at_fermi_level_per_eV_per_atom": 0.43, "unenhanced_sommerfeld_coefficient_mJ_per_K2_per_mol_of_atoms": 1.01, "density_g_per_cm3": 6.61, "volume_Å3_per_atom": 27.04, "magnetic_order": "ferromagnetic", "kind_of_order_is_decided_in_this_method": true, "net_moment_μB_per_formula_unit": 3.37, "formation_energy_with_spin_orbit_eV_per_atom": -0.915, "band_gap_with_spin_orbit_eV": 0.0, "states_at_fermi_level_with_spin_orbit_per_eV_per_atom": 0.5, "dimensions_of_bonding": 3, "is_polar": false, "nearest_neighbours_Å": {"Y–Ir": 2.87, "Y–Sb": 3.19}, "neighbours": {"Y1": "4 Sb at 3.26 Å, 1 Ir at 3.29 Å and 6 Y (4 at 3.54 and 2 at 3.62 Å)", "Y2": "2 Ir at 2.87 Å (93° apart), 2 Sb at 3.19 Å and 8 Y (2 at 3.44, 4 at 3.54 and 2 at 3.62 Å)", "Ir": "9 Y (6 at 2.87 and 3 at 3.29 Å) [tricapped trigonal prism]", "Sb": "9 Y (3 at 3.19 and 6 at 3.26 Å)"}, "lowest_mixture_of_other_formulas": [{"formula": "Y5IrSb2", "space_group": "Pnma", "share_of_atoms": 0.889, "formation_energy_eV_per_atom": -1.054, "structure_is_by_analogy": true}, {"formula": "Y", "share_of_atoms": 0.111}], "energy_above_that_mixture_meV_per_atom": 19}, "structure": {"cell": {"a": 8.234, "c": 4.145}, "sites": [["Y", "3f", 0.3994, 0, 0], ["Y", "3g", 0.7591, 0, 0.5], ["Ir", "1a", 0, 0, 0], ["Sb", "2d", "1/3", "2/3", 0.5]], "relaxed_in": "r²SCAN+rVV10", "before_relaxation": {"source": "a calculated one from the Open Quantum Materials Database", "space_group": "P-62m", "cell": {"a": 8.258, "c": 4.147}, "sites": [["Y", "3f", 0.3972, 0, 0], ["Y", "3g", 0.7591, 0, 0.5], ["Ir", "1a", 0, 0, 0], ["Sb", "2d", "1/3", "2/3", 0.5]]}}, "run_times": {"relaxation_and_ground_state": ["The learned potential PET-MAD, first guess at the structure, which DFT may not use (9 atoms): 13 s on 4 vCPUs (AMD EPYC).", "r²SCAN+rVV10 single point, 4 runs (9 atoms): from 15 s (250 k-points, light settings) to 30 s (250 k-points, spin-polarised, light settings) on 4 vCPUs (AMD EPYC), summing to 96 s.", "r²SCAN+rVV10 single point, 8 runs (spin-polarised): from 12 s (9 atoms, 360 k-points, light settings) to 2.0 min (18 atoms, 180 k-points, light settings) on 16 vCPUs (AMD EPYC), summing to 7.1 min.", "r²SCAN+rVV10 relaxation, 2 runs (spin-polarised): 23 s (9 atoms, 225 k-points, 5 steps) and 93 s (18 atoms, 84 k-points, 6 steps) on 16 vCPUs (AMD EPYC).", "r²SCAN+rVV10 single point, 2 runs (18 atoms, 5×5×5 k-mesh, spin-polarised, light settings): 47 s to 1.9 min each on 16 vCPUs (AMD EPYC).", "r²SCAN+rVV10 single point with band energies (9 atoms, 432 k-points, bands at 98 k-points, spin-polarised): 29 s on 16 vCPUs (AMD EPYC).", "r²SCAN+rVV10 single point with density of states (9 atoms, 112 k-points, 896-point k-mesh for the density of states, spin-polarised): 20 s on 16 vCPUs (AMD EPYC).", "r²SCAN+rVV10+SOC single point with density of states (9 atoms, 112 k-points, 896-point k-mesh for the density of states): 38 s on 16 vCPUs (AMD EPYC).", "Together these used 3.6 vCPU-hours."]}}